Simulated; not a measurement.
{"formula": "ThOs2Si2", "space_group": "I4/mmm", "property": "optical response and colour of a metal", "method": {"name": "r²SCAN", "program": "dft", "known_error": "In our tests on 21 metals, its reflectance near 633 nm missed the measured one by 4 percentage points in the median, but by 19 to 28 in copper, TiN and AuAl₂, and in an earlier test by 38 in VN."}, "notes": ["The spectrum is that of independent particles, without local fields or spin–orbit coupling. The free electrons' damping isn't calculated, but taken as 0.1 eV. The transitions between bands are smeared by 0.1 eV, and their lifetimes, which would smooth peaks and dips, are left out.", "A reflectance is a flat surface's at normal incidence, and the colour is that of its mirror reflection in daylight. They and ε are means over polarisations. The film is free-standing and has that mean ε, and the sunlight is AM1.5G. The sphere is far smaller than the wavelength, and a value for a range is a mean over photon energy. The dip is the lowest clear local minimum from 390 to 750 nm, and its place is only rough.", "The lowest plasmon is taken as the first energy at which ε₁ rises through zero with an ε₂ under 2, or under 5 if that zero is sharp. The strongest peak of energy loss can lie far higher. Over 8 eV ε₁ often grazes zero, so the plasmon can be many eV wide, and another zero could have counted. Its energy hasn't been tested against measurement."], "values": {"unscreened_plasma_energy_of_free_electrons_eV": 4.3, "least_unscreened_plasma_energy_over_polarisations_eV": 3.52, "polarisation_of_plasmon_and_onset": "along c", "lowest_plasmon_eV": 17.77, "interband_onset_eV": null, "reflectance_percent": {"450 nm": 40, "550 nm": 40, "633 nm": 36, "650 nm": 37}, "permittivity_at_633_nm": {"ε1": 8.5, "ε2": 8.4}, "dip_in_reflectance": {"wavelength_nm": 720, "reflectance_percent": 35}, "interband_ε2": {"0.5 eV": 28, "0.75 eV": 26, "1 eV": 19, "1.25 eV": 19, "1.5 eV": 10, "2 eV": 8.3, "3 eV": 11, "5 eV": 11}, "colour_CIELAB": {"L*": 69, "a*": -3, "b*": -1, "C*": 3}, "sunlight_absorbed_by_an_opaque_piece_percent": 52, "daylight_through_a_10_nm_film_percent": 35, "width_of_hyperbolic_range_eV": 0.0, "absorption_of_a_small_sphere_in_water_um2_per_um3": {"400 to 700 nm": 11, "700 to 1350 nm": 8.6}, "mean_interband_ε2_from_800_to_2500_nm": 20}, "structure": {"cell": {"a": 4.224, "c": 9.762}, "sites": [["Th", "2a", 0, 0, 0], ["Os", "4d", 0, 0.5, 0.25], ["Si", "4e", 0, 0, 0.3677]], "relaxed_in": "r²SCAN", "starting_structure": "a calculated one from the Materials Project"}, "ground_state": {"method": "r²SCAN", "program": "dft", "energy_above_hull_meV_per_atom": 0, "magnetic_order": "none"}, "notes_on_the_results": {"notes": ["The free electrons' plasma energy is 4.30 eV (3.5 across c and 5.5 along c). The plasmon is given for light polarised along c, where the crystal conducts best. That polarisation's ε₁ first rises through zero at 1.87 eV, but with an ε₂ of 8.1 that is too damped to count as a plasmon. The lowest zero that is sharp, or has little loss, is the plasmon at 17.77 eV.", "Up to 8 eV, the mean ε₂ of the transitions between bands has a local peak of 15 at 4.2 eV. For light polarised along c, the ε₂ of the transitions between bands is already over 1 at 0.3 eV, the lowest energy that is looked at, so no onset is given. A clear window, in which it stays under 1 just above the plasmon, is looked for only where the plasmon lies under 5 eV.", "At 633 nm, depending on the polarisation, it reflects 37% across c and 35% along c, a contrast of 2 points.", "Between 0.5 and 5 eV, a small sphere of it in water absorbs with its most prominent peak at 1.56 eV, where its cross-section for each volume is 14 μm² per μm³ and ε is −5.7 + 9.9i for the polarisation that absorbs most. By 5 eV that cross-section has risen further, to 37. The sphere's plasmon needs ε₁ near −3.5 and a small ε₂.", "From 5.42 eV to 6.17 eV, ε₁ is negative for one polarisation and positive for another, and that is the widest of several such stretches. But to count as hyperbolic it has to be larger in size than ε₂ in both, and no such range is 0.05 eV wide. Within that stretch it comes nearest at 5.73 eV, where ε is 1.2 + 13i across c and −0.98 + 11i along c."]}, "run_times": {"this_property": ["r²SCAN single point with independent-particle optics (5 atoms, 800 k-points, 49 empty bands): 7.9 min on 4 vCPUs (AMD EPYC)."]}}